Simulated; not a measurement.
{"formula": "KCuPuSe3", "space_group": "Cmcm", "property": "magnetic ground state among collinear orders", "method": {"name": "r²SCAN+rVV10", "program": "dft", "known_error": "On compounds of Ce, Yb and the actinides in our tests, it told rightly whether a magnet has a net moment or is an antiferromagnet in 29 of 41, and gave moments to 30 of 43 that have no magnetic order."}, "notes": ["The moments are spins alone, and a site's is that within a sphere whose radius is about 0.4 of its atom's shortest bond.", "A label such as Se1 counts that element's sites, in the structure's order.", "The values with spin–orbit coupling rest on a further run, with no atom moved and the spins started along c. All the others leave it out. A small change in an actinide's spin doesn't show that the coupling matters little.", "A partly filled 5f shell has several states in r²SCAN, and a calculation can end in one that is up to 0.1 eV per atom above the lowest, with another gap and another ranking of the magnetic orders.", "The moments on plutonium are the spins alone, without the orbital moment, which opposes the spin and is usually as large or larger. The real moments on plutonium, and their order, may be quite different, or they may vanish. With five 5f electrons plutonium's real moment is about 1 μB at most, and with six it is zero, so a larger spin here doesn't mean a larger real moment.", "r²SCAN puts the filled 5f levels of plutonium too high and the empty ones too low, so the real gap may be much wider than r²SCAN's."], "caution": "Some of these results are doubtful; see the notes after them.", "values": {"magnetic_order": "antiferromagnetic", "kind_of_order_is_decided_in_this_method": false, "net_moment_μB_per_formula_unit": 0.0, "site_moments_μB": {"Cu": [0.12, -0.12], "Pu": [4.28, -4.28], "Se1": [0.09, -0.09], "Se2": [0.09, -0.09]}, "with_spin_orbit": {"sizes_of_spin_moments_μB": {"Pu": 4.06}}, "without_it_on_the_same_k_points": {"sizes_of_spin_moments_μB": {"Pu": 4.28}}, "list_of_orders": [{"order": "the ground state's order (spins opposed in none of the Pu–Pu pairs at 4.12 Å, none at 5.32 Å and all at 7.37 Å)", "energy_meV_per_magnetic_atom": -122}, {"order": "parallel spins", "energy_meV_per_magnetic_atom": 0}, {"order": "spins opposed in none of the Pu–Pu pairs at 4.12 Å, half at 5.32 Å and none at 7.37 Å", "energy_meV_per_magnetic_atom": 8.2}, {"order": "spins opposed in none of the Pu–Pu pairs at 4.12 Å, half at 5.32 Å and all at 7.37 Å", "energy_meV_per_magnetic_atom": 8.5}, {"order": "spins opposed in all of the Pu–Pu pairs at 4.12 Å, all at 5.32 Å and half at 7.37 Å", "energy_meV_per_magnetic_atom": 38}]}, "structure": {"cell": {"a": 4.118, "b": 14.148, "c": 10.646}, "sites": [["K", "4c", 0, 0.2542, 0.25], ["Cu", "4c", 0, 0.534, 0.25], ["Pu", "4a", 0, 0, 0], ["Se", "4c", 0, 0.9345, 0.25], ["Se", "8f", 0, 0.3714, 0.562]], "relaxed_in": "r²SCAN+rVV10", "starting_structure": "a calculated one from the Open Quantum Materials Database"}, "ground_state": {"method": "r²SCAN+rVV10", "program": "dft", "energy_above_hull_meV_per_atom": 0}, "notes_on_the_results": {"notes": ["By their coarse meshes of k-points, the list's energies can be several meV off.", "The magnetic order is undecided, since the lowest states are too close to rank with confidence. One of them has a net moment of 4.0 μB per formula unit, and the values are for another. Spins are parallel out to 6.73 Å, and opposed in all of the Pu–Pu pairs at 7.37 Å and in none at 8.24 Å. The spins form alternating (010) layers, 7.1 Å apart. The pairs that Se bridges at over 140° are Pu–Se–Pu at 5.32 Å (142°), all parallel.", "This is the lowest state found from nine collinear starts. The list's distances and energies, per Pu, are from rougher runs with fewer k-points, on the structure relaxed from parallel spins. With the full k-points, and relaxed only where that promised a gain, this state lies 0.7 meV per Pu below parallel spins. Relaxing this order promised next to no gain, so its structure is the one to which the parallel start relaxed. The list leaves out further states, from +18.0 up.", "The list's differences are far larger than the final runs', so its states probably have other fillings of the orbitals, and those differences aren't couplings of the spins.", "The ground state's band edges weren't searched for again with spin–orbit coupling, so its gap with that may be too wide."]}}